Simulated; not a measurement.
{"formula": "K2Zn(NH2)4", "space_group": "P-1", "property": "Bader charges", "method": {"name": "r²SCAN, with Bader's analysis of the density", "program": "our DFT code", "known_error": "In our tests on over 100 crystals, our DFT code's and VASP's mean charges of an element differed by 0.01 e in the median, and by about 0.3 e at most, in perchlorates, where our DFT code's match a calculation with all the electrons."}, "notes": ["A Bader charge is not an oxidation state: in a salt it's usually smaller, and in an alloy it also counts how the atoms share the space.", "Our own script averages the atoms' charges, and gives any maximum of the density on a bond between two like atoms of a non-metal or metalloid to those atoms.", "The remaining notes are on the crystal's structure and ground state.", "The gap in r²SCAN is typically 20 to 30% too narrow, by our tests."], "values": {"mean_charges_e": {"K": 0.84, "Zn": 1.1, "N": -1.29, "H": 0.3}, "mean_basin_volumes_Å3": {"K": 20.4, "Zn": 12.9, "N": 18.5, "H": 5.0}}, "structure": {"cell": {"a": 6.688, "b": 7.427, "c": 7.888, "alpha": 72.67, "beta": 84.77, "gamma": 63.98}, "sites": [["K", "2i", 0.2036, 0.0639, 0.3203], ["K", "2i", 0.2499, 0.0026, 0.8654], ["Zn", "2i", 0.2845, 0.6003, 0.2306], ["N", "2i", 0.0744, 0.7262, 0.415], ["N", "2i", 0.0986, 0.694, 0.0024], ["N", "2i", 0.4601, 0.2812, 0.3323], ["N", "2i", 0.5039, 0.7343, 0.1812], ["H", "2i", 0.0311, 0.344, 0.5549], ["H", "2i", -0.0027, 0.6196, 0.0349], ["H", "2i", 0.1784, 0.6537, 0.5262], ["H", "2i", 0.2086, 0.6141, 0.9226], ["H", "2i", 0.3886, 0.3484, 0.7098], ["H", "2i", 0.3843, 0.7308, 0.6517], ["H", "2i", 0.4115, 0.2531, 0.4604], ["H", "2i", 0.3995, 0.317, 0.9179]], "relaxed_in": "r²SCAN", "starting_structure": "a calculated one from the Materials Project"}, "ground_state": {"method": "r²SCAN", "program": "our DFT code", "energy_above_hull_meV_per_atom": 0, "magnetic_order": "none"}, "run_times": {"this_property": ["Our DFT code, r²SCAN single point with Bader charges (30 atoms, 120 k-points): 11 s on 16 vCPUs (AMD EPYC)."]}}